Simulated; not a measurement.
{"step": "Ru(dmpd)2* → Ru(CH3C(CH)CHC(CH2)CH3)(dmpd)* + H*", "covered_by": "O*, 10 in the cell, or 5.9 a nm²", "abbreviations": {"dmpd": "2,4-dimethylpentadienyl, C7H11"}, "face": "Ru(10-15)", "about": "Part of a network of reactions for the thermal atomic layer deposition of Ru on itself. The slab was cut from the crystal at rev-vdW-DF2's lattice (a = 2.711, c = 4.276 Å), and is 7.2 Å thick, with its lowest 50% of atoms held. It has narrow (0001) terraces, between steps of both close-packed sorts. In rev-vdW-DF2's tests of this slab with Cl, CO and an adatom, a finer k-mesh than the energies' moved an energy of adsorption by up to 0.01 eV (0.6%), a wider cell (where the site was the same) by 0.01 eV (0.6%), and more held layers by 0.13 eV (7.0%), where the percentages are of those energies' mean size.", "method": "Plane-wave PAW DFT in our DFT code. rev-vdW-DF2 made the structures and vibrations, from starts that learned potentials proposed, and r²SCAN+rVV10, optB88-vdW and RPBE are single points on those structures. optB88-vdW is close kin to rev-vdW-DF2, so their agreement shows little. RPBE has no dispersion, so it binds large fragments too weakly, to the slab and to each other. A star marks what is adsorbed. Energies are electronic, with no zero-point energy unless they say so. PET-MAD ran with D3 dispersion. The slab is Ru100, with its lowest 50 atoms held, in a cell of 1.69 nm² by 25 Å, with a dipole correction. Its k-mesh is 2×2 shifted for structures and 2×2 shifted for energies, which are extrapolated from a Gaussian smearing of 0.2 eV. Each energy had a search for lower electronic states. rev-vdW-DF2's also tested for a magnet, and the other methods have spin only where it found one. In a bond or a structure the slab's atoms are marked (s) and the layer's (l), and z is from the slab's highest atom under the layer alone. Atoms count as bonded within 1.22 times the sum of their covalent radii plus 0.1 Å, and hollows of different stacking aren't told apart. Wavenumbers are with the slab held still, so by the reduced mass the stretch of a bond to one of its atoms is too low, by up to about half where that atom is much the lighter. The layer is held still too, so the stretch of a heavy atom's bond to one of its light atoms can be several times too low. The layer's copies are spectators, and whatever the equation names is added to them. Every structure has that same count, which stay whole on the slab but are arranged anew, and its energy is taken against the layer alone, as its own search arranged it, which needn't be the lowest way. What is added can squeeze the spectators into the rest of a small cell, which can cost more than on a wide face at this coverage. Only a metal atom that is added, bare or in a complex, may bond to spectators, and not if one of its ligands is their like. Any other bond to one counts as another species, and so as another step. Whether such a layer would form, or last at a process's temperature, isn't tested here. Each reactant and product is at its lowest found, in a cell of its own with the whole layer. But Ru(dmpd)2* was sought by landing the free molecule, so a lower form may lie behind a barrier. A path may pass through such a form, and the values still count from the given one.", "the_layer_alone_in_rev-vdW-DF2": {"copies_by_their_bonds": {"O to 3 Ru": 8, "O to 2 Ru": 2}}, "search": "The learned potential PET-MAD began 18 scans and 40 guesses with the bonds half made, tried tops in 112 further arrangements of the spectators, and refined the lowest. DFT tried 3 of its lowest paths, and a lower one may exist. Moves between sites, of the spectators too, are taken to be faster than the step.", "known_errors": ["Against 15 barriers of small molecules on Ru, Rh, Ir and NiAl, derived from measurements (three are those of functionals that match molecular beams, one of them RPBE), the mean absolute error was 0.41 eV (46% of the mean size) in rev-vdW-DF2, 0.50 (55%) in r²SCAN+rVV10, 0.35 (39%) in optB88-vdW and 0.16 (18%) in RPBE. On average rev-vdW-DF2 put the 7 from the gas 0.56 eV (77%) too low, the 5 splittings on the surface 0.29 eV (31%) too low and the 3 recombinations 0.28 eV (22%) too high. In rev-vdW-DF2, 29 differences between them of over 0.2 eV (0.87 on average) were 58% off, and 86% had the right sign. So rev-vdW-DF2 missed our pass mark (0.2 eV and 25%, with differences under 50% off and 85% right in sign). RPBE met it. Trends between faces are barely tested. No measured case had a halogen, a precursor or a large ligand, or was on Mo or a silicide.", "In all 26 whole reactions that were checked against tabulated enthalpies (of metal halides, carbonyls and RuO₄), all four methods put the way from the gaseous precursor to the film too far uphill, by a mean 1.6 to 1.9 eV a molecule (47% to 57% of the mean size). Their spread doesn't show this error, and how it's shared among the steps is unknown.", "That check is of clean faces. Among spectators only two values were checked, water's binding among O on Ru and CO's barrier to burning among O on Rh (with 0.44 of a layer, against the measured 0.5), and the mean absolute error was 0.18 eV (20% of the mean size) in rev-vdW-DF2, 0.33 (37%) in r²SCAN+rVV10, 0.18 (21%) in optB88-vdW and 0.27 (30%) in RPBE. These are too few for a pass.", "A lower arrangement may exist. A fragment that is no step's reactant has seldom had such a start.", "Of 161 random states and tops on covered faces, a search twice as long from another seed found one lower by over 0.1 eV for 29 (18%), by 1.12 eV at most, and only a higher one for 25. It found one for 1 of the 2 that had none.", "In 14 random cases with no spin in the narrower cells, VASP's r²SCAN+rVV10 gave the saddles' heights over their two ends within 0.008 eV of this program's on average (1.0% of their mean size), and 0.04 eV at worst."], "outcome": "The top is a saddle that was converged on DFT's forces, with a negative curvature along its mode. DFT relaxations from its two sides gave the structures before and after it. Those could stop at 0.05 eV/Å, so either may be a shelf and no true minimum.", "top_above_the_reactants_eV": {"covered": {"rev-vdW-DF2": 0.44, "r²SCAN+rVV10": 0.47, "optB88-vdW": 0.55, "RPBE": 0.56, "range": "0.12 eV, 24% of their mean size (0.11 eV without RPBE)"}, "clean": {"rev-vdW-DF2": 0.11, "r²SCAN+rVV10": 0.15, "optB88-vdW": 0.13, "RPBE": 0.09}}, "top_above_the_free_molecule_eV": {"covered": {"rev-vdW-DF2": -2.31, "r²SCAN+rVV10": -2.91, "optB88-vdW": -2.17, "RPBE": 1.74, "range": "4.65 eV, 204% of their mean size (0.74 eV without RPBE)", "signs": "differ, but only by RPBE's"}, "clean": {"rev-vdW-DF2": -4.65, "r²SCAN+rVV10": -5.3, "optB88-vdW": -4.37, "RPBE": -1.22}}, "rise_of_the_top_from_the_clean_face_eV": {"rev-vdW-DF2": 2.34, "r²SCAN+rVV10": 2.39, "optB88-vdW": 2.2, "RPBE": 2.96, "range": "0.76 eV, 31% of their mean size (0.19 eV without RPBE)", "signs": "agree"}, "entrance": "PET-MAD pressed the molecule through the layer onto the slab and lifted it off in several ways, and DFT relaxed only the highest point of the lowest one or two, with the height of its centre held and springs that keep its bonds from stretching far, which can raise it. A point whose layer then moved by over 0.8 Å is passed over, so the easiest way in may be lower. It lay 3.0 Å from the slab, and at 0.10 eV against the free molecule in rev-vdW-DF2. So no clear barrier over the gas was seen, but the potential may hide one further in.", "rates": {"about": "By transition-state theory, at kT/h over the highest in free energy of the top and the two sides, with no tunnelling, diffusion or count of equivalent paths. Where two fragments meet, a constant is per site, and is to be multiplied by both coverages. The adsorbate's atoms vibrate harmonically on a rigid slab, with imaginary modes and those under 50 cm⁻¹ raised to that, which understates the entropy of what is loosely bound. They leave out the layer's own vibrations and the entropy of its arrangements. The products apart have no energy here, so no rise to them is counted.", "°C": [200, 300, 400], "forward": {"rev-vdW-DF2_zero_point_change_to_the_top_eV": -0.15, "rev-vdW-DF2_prefactor_over_the_top_at_300_°C_per_s": "6.6e+12", "log10_rate_constant_per_s": {"rev-vdW-DF2": [9.7, 10.3, 10.7], "r²SCAN+rVV10": [9.4, 10.0, 10.5], "optB88-vdW": [8.5, 9.4, 9.9], "RPBE": [8.4, 9.3, 9.9], "range": [1.3, 1.0, 0.8], "range_without_RPBE": [1.2, 0.9, 0.8]}}, "from_the_gas": {"about": "Of an ideal gas that is trapped at every collision, and then either leaves or takes this step, on 15 sites a nm². It assumes a free way to where the path begins, which may be a ready hole in the layer, so the real chance may be orders of magnitude lower.", "collisions_per_site_and_s_at_10_Pa": [4700.0, 4300.0, 4000.0], "log10_chance_per_collision_if_the_way_in_is_free": {"rev-vdW-DF2": [0.0, 0.0, 0.0], "r²SCAN+rVV10": [0.0, 0.0, 0.0], "optB88-vdW": [0.0, 0.0, 0.0], "RPBE": [-22.5, -19.6, -17.5], "range": [22.5, 19.6, 17.5], "range_without_RPBE": [0.0, 0.0, 0.0]}}}, "in_rev-vdW-DF2": {"apart": {"Ru(dmpd)2*": "Ru to 5 Ru; H to 1 Ru; C to 1 Ru (×5); C to 2 Ru"}, "along_the_path": {"before": {"eV_against_the_top_on_the_structures_mesh": -0.44, "parting_C2–H3_Å": 1.14, "bonded": "Ru to 5 Ru; H to 1 Ru; C to 1 Ru (×5); C to 2 Ru"}, "top": {"eV_against_the_top_on_the_structures_mesh": 0.0, "parting_C2–H3_Å": 1.57, "bonded": "Ru to 5 Ru; C to 1 Ru (×5); H to 1 Ru; C to 2 Ru (×2)"}, "after": {"eV_against_the_top_on_the_structures_mesh": -0.3, "parting_C2–H3_Å": 2.21, "bonded": "Ru to 5 Ru; C to 2 Ru (×3); H to 3 Ru; C to 1 Ru (×4)"}}, "at_the_top": {"bonds_to_the_slab_Å": {"Ru1–Ru(s)": [2.67, 2.69, 2.7, 2.82, 2.86], "C2–Ru(s)": [2.17], "H3–Ru(s)": [1.72], "C10–Ru(s)": [2.19], "C12–Ru(s)": [2.4, 2.49], "C13–Ru(s)": [2.14], "C20–Ru(s)": [2.41], "C30–Ru(s)": [2.23], "C31–Ru(s)": [2.21, 2.46]}, "own_bonds_Å": {"Ru1–C2": 2.33, "Ru1–C5": 2.23, "C2–C5": 1.42, "C5–C6": 1.52, "Ru1–C10": 2.43, "C5–C10": 1.49, "C10–C12": 1.48, "C12–C13": 1.43, "C12–C16": 1.51, "Ru1–C20": 2.29, "Ru1–C23": 2.16, "C20–C23": 1.44, "C23–C24": 1.5, "Ru1–C28": 2.23, "C23–C28": 1.44, "C28–C30": 1.49, "C30–C31": 1.5, "C30–C34": 1.52}, "bader_charge_e": -0.41, "bader_charges_e": {"Ru1": 0.41, "C2": -0.34, "C5": -0.06, "C6": 0.03, "C10": -0.16, "C12": -0.09, "C13": -0.14, "C16": 0.02, "C20": -0.21, "C23": -0.07, "C24": 0.04, "C28": -0.1, "C30": -0.09, "C31": -0.26, "C34": 0.02}, "work_function_eV": {"the_layer_alone": 5.87, "with_it": 4.52}, "wavenumbers_cm-1": "939i 72 99 104 121 124 127 141 146 170 184 191 198 220 220 228 236 258 263 273 282 294 301 316 342 357 358 377 408 418 445 449 464 478 503 529 562 572 575 608 675 762 768 778 832 843 852 884 907 921 943 946 950 952 976 984 991 995 1008 1010 1027 1029 1056 1094 1128 1191 1198 1227 1249 1287 1320 1327 1340 1345 1349 1360 1362 1370 1380 1406 1415 1416 1423 1423 1426 1436 1444 1449 1451 1576 2857 2886 2902 2913 2914 2922 2923 2925 2930 2969 2976 2978 2988 2995 3017 3030 3034 3046 3052 3072 3106", "to_the_nearest_spectators_Å": ["H35–O(l) 2.21", "H32–O(l) 2.22", "H33–O(l) 2.27"], "structure_Å": "Ru1 0.00 0.00 0.77; C2 -0.13 -2.31 1.00; H3 0.91 -2.94 0.00; H4 -0.98 -2.80 1.50; C5 0.70 -1.72 2.00; C6 0.43 -2.19 3.42; H7 0.91 -1.56 4.17; H8 0.88 -3.20 3.51; H9 -0.64 -2.30 3.64; C10 1.96 -0.96 1.83; H11 2.00 -0.11 2.54; C12 3.28 -1.64 1.90; C13 3.32 -3.06 1.75; H14 4.11 -3.59 2.29; H15 2.39 -3.62 1.64; C16 4.38 -0.93 2.66; H17 4.42 0.14 2.42; H18 5.36 -1.38 2.46; H19 4.18 -1.03 3.74; C20 0.19 1.96 1.94; H21 -0.32 2.83 1.48; H22 1.07 2.24 2.52; C23 -0.66 0.98 2.57; C24 -0.44 0.68 4.03; H25 -0.85 1.53 4.59; H26 0.63 0.61 4.29; H27 -0.97 -0.22 4.36; C28 -1.85 0.53 1.90; H29 -2.23 -0.42 2.31; C30 -2.97 1.41 1.43; C31 -4.31 0.80 1.69; H32 -4.27 -0.22 2.10; H33 -4.96 1.37 2.37; C34 -2.93 2.86 1.90; H35 -2.09 3.45 1.52; H36 -2.91 2.90 3.01; H37 -3.85 3.39 1.59; Ru(s) -0.54 1.13 -1.62; Ru(s) 0.79 -1.24 -1.64; Ru(s) -1.79 -1.12 -0.88; Ru(s) 1.38 2.13 -0.14; Ru(s) 2.70 -0.30 -0.12; Ru(s) -0.51 -3.42 -0.83; Ru(s) 4.11 -2.53 -0.17; Ru(s) -3.12 1.27 -0.78; Ru(s) -5.58 1.36 -0.02; Ru(s) -4.41 -0.95 -0.04; O(l) -1.80 5.13 0.12; O(l) -4.04 -2.27 1.26; O(l) -6.42 2.66 1.20"}}, "notes": ["Ru(dmpd)2* is bound differently on the clean face (Ru to 5 Ru; C to 1 Ru (×6); H to 1 Ru (×2); C to 2 Ru), so the two faces' values are of unlike states.", "The two faces' tops are bound in unlike ways, so their difference includes a change of path.", "In RPBE the reactant lies above the free molecule at this structure, so barriers and rates from that state mean little there."], "doubts": ["Some of these results are doubtful; see the notes after them."], "notes_on_the_results": {"doubts": ["In rev-vdW-DF2 1 of 4 starts of Ru(dmpd)2* on the clean face didn't stay as they were. The lowest of those became Ru(CH3C(CH)CHC(CH2)CH3)(dmpd)* + H*, 0.27 eV below the given state, which may be short-lived."]}, "run_times": ["a search for a fragment's layers with the learned potential PET-MAD (140 atoms): 4,876 s on 16 vCPUs (AMD EPYC).", "anneals by molecular dynamics, and relaxations with a learned potential, and not DFT (110 atoms): 48 s on one shared H100.", "relaxations with a learned potential, and not DFT (110 atoms): 1 s on one shared H100.", "rev-vdW-DF2 relaxation of a slab in our DFT code, 5 runs (110 atoms): 116 to 188 s each on 16 vCPUs (AMD EPYC, Intel Xeon).", "rev-vdW-DF2 single point on a slab in our DFT code, with a search for lower electronic states, 4 runs (110 to 147 atoms): 81 to 1,472 s each on 16 vCPUs (AMD EPYC, Intel Xeon).", "a search for a fragment's poses with the learned potential PET-MAD (137 atoms): 2,494 s on 16 vCPUs (Intel Xeon).", "a search for a step's saddles with the learned potential PET-MAD, 2 runs (137 to 147 atoms): 2,697 to 3,834 s each on 16 vCPUs (AMD EPYC).", "a search for a fragment's poses among spectators with the learned potential PET-MAD (147 atoms): 1,916 s on 16 vCPUs (AMD EPYC).", "rev-vdW-DF2 search for a saddle and its ends in our DFT code, with the learned potential PET-MAD choosing the steps (147 atoms): 3,722 s on 16 vCPUs (Intel Xeon).", "r²SCAN+rVV10 single point on a slab in our DFT code, with a search for lower electronic states, 2 runs (110 to 147 atoms): 335 to 384 s each on 16 vCPUs (AMD EPYC).", "optB88-vdW single point on a slab in our DFT code, with a search for lower electronic states, 2 runs (110 to 147 atoms): 96 to 318 s each on 16 vCPUs (AMD EPYC, Intel Xeon).", "RPBE single point on a slab in our DFT code, with a search for lower electronic states, 2 runs (110 to 147 atoms): 61 to 74 s each on 16 vCPUs (AMD EPYC).", "rev-vdW-DF2 force constants of an adsorbate by finite differences in our DFT code, 7 runs (147 atoms): 1,783 to 2,471 s each on 16 vCPUs (Intel Xeon)."]}